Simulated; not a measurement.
{"formula": "AuS2O6F2", "space_group": "P-1", "property": "phonon spectrum", "method": {"name": "harmonic phonons by finite displacements in r²SCAN+rVV10", "program": "Our DFT code for the forces and phonopy 4.13 for the interpolation, with our own scripts for the force constants and sums", "known_error": "In our tests of r²SCAN, 11 of 136 crystals with a measured structure had an imaginary mode, and in 7 crystals whose lowest mode was at 20i to 73i cm⁻¹, VASP's lay within 9 cm⁻¹ of it."}, "notes": ["The force constants are from frozen waves at 8 distinct wavevectors, on a superlattice that is at least 9 Å across.", "The LO–TO splitting is from Born charges and ε∞ found by perturbation theory in our DFT code with PBEsol+U, on the crystal as relaxed in PBEsol+U, with a U of 2.5 eV on Au, so the longitudinal modes and the highest frequency are less sure than the rest.", "The optical frequencies at Γ are without the shift of the longitudinal modes.", "The zone's boundary is listed only where a wave doubles the cell.", "The dispersion's lines are in the reciprocal axes of the conventional cell, and run from Γ up to the wave that doubles the primitive cell. A point with * is interpolated, which is least sure for the lowest branches, and can make a real mode imaginary. At ζ = 0 the longitudinal modes have their shift for that direction. On a superlattice under 10 Å across, a low mode with * can be off by half or more, as one was in our test of HfVGe. Here the interpolation may well make the lowest modes too soft.", "A negative frequency is an imaginary one.", "Wavevectors q are in the reciprocal axes of the conventional cell.", "The values leave out spin–orbit coupling.", "The remaining notes are on the crystal's structure and ground state.", "Without a U, the gap in r²SCAN+rVV10 of a compound with moments on an open d shell can be several times too narrow.", "r²SCAN+rVV10 can choose the wrong magnetic order, or give one to a crystal that really has none."], "caution": "Some of these results are doubtful; see the notes after them.", "values": {"has_imaginary_modes": true, "most_imaginary_frequency_cm-1": -38, "most_imaginary_at": "q = (0, 1/2, 1/2)", "highest_frequency_cm-1": 1363, "optical_frequencies_at_gamma_cm-1": [38, 44, 87, 87, 98, 117, 126, 130, 168, 206, 268, 268, 397, 409, 418, 425, 530, 535, 569, 574, 593, 616, 793, 829, 1027, 1066, 1099, 1101, 1309, 1320], "highest_longitudinal_frequency_at_gamma_cm-1": 1363, "frequencies_at_zone_boundary_cm-1": {"q = (0, 1/2, 1/2)": [-38, 23, 28, 49, 70, 76, 88, 115, 123, 123, 133, 161, 215, 254, 266, 397, 413, 423, 425, 531, 533, 569, 576, 597, 620, 807, 813, 1030, 1057, 1102, 1110, 1330, 1351], "q = (0, 1/2, 0)": [-23, 28, 40, 45, 67, 71, 97, 117, 118, 121, 133, 153, 220, 247, 274, 399, 410, 423, 423, 530, 535, 568, 577, 600, 621, 807, 811, 1042, 1051, 1100, 1112, 1327, 1362], "q = (1/2, 1/2, 1/2)": [-19, 44, 48, 63, 80, 80, 102, 105, 121, 127, 158, 178, 206, 211, 266, 405, 409, 411, 425, 530, 535, 568, 580, 610, 619, 796, 820, 1032, 1033, 1114, 1176, 1329, 1331], "q = (0, 0, 1/2)": [-16, 18, 40, 43, 53, 63, 90, 114, 117, 123, 139, 142, 219, 259, 282, 398, 407, 417, 426, 537, 538, 568, 574, 593, 616, 827, 846, 1063, 1077, 1100, 1100, 1311, 1320], "q = (1/2, 1/2, 0)": [-11, 39, 48, 50, 71, 80, 98, 108, 124, 129, 164, 180, 192, 217, 273, 398, 407, 408, 433, 531, 533, 570, 579, 609, 619, 793, 820, 1021, 1043, 1113, 1177, 1325, 1337], "q = (1/2, 0, 0)": [18, 52, 56, 64, 75, 89, 99, 100, 118, 126, 162, 190, 198, 208, 271, 398, 406, 409, 428, 530, 535, 568, 579, 613, 620, 804, 806, 1029, 1037, 1117, 1202, 1315, 1324], "q = (1/2, 0, 1/2)": [27, 47, 56, 67, 84, 85, 98, 101, 112, 130, 159, 188, 194, 211, 274, 401, 404, 410, 426, 531, 534, 568, 579, 611, 619, 803, 809, 1028, 1038, 1117, 1199, 1319, 1320]}, "dispersion_cm-1": {"(ζ, 0, 0)": {"ζ = 0": [0, 0, 0, 38, 44, 87, 87, 98, 126, 128, 130, 168, 219, 268, 268, 397, 411, 418, 425, 530, 535, 569, 580, 593, 619, 794, 829, 1027, 1066, 1101, 1214, 1311, 1320], "ζ = 1/6*": [-30, 4, 27, 44, 56, 90, 96, 106, 117, 126, 140, 169, 211, 258, 272, 397, 408, 416, 426, 529, 535, 571, 575, 602, 618, 795, 824, 1027, 1057, 1106, 1212, 1312, 1322], "ζ = 1/4*": [-26, 21, 37, 48, 66, 88, 96, 109, 120, 127, 145, 170, 205, 248, 272, 397, 406, 414, 427, 529, 535, 572, 573, 608, 617, 797, 820, 1027, 1050, 1111, 1209, 1312, 1323], "ζ = 1/2": [18, 52, 56, 64, 75, 89, 99, 100, 118, 126, 162, 190, 198, 208, 271, 398, 406, 409, 428, 530, 535, 568, 579, 613, 620, 804, 806, 1029, 1037, 1117, 1202, 1315, 1324]}, "(0, ζ, 0)": {"ζ = 0": [0, 0, 0, 38, 47, 87, 91, 98, 123, 126, 131, 168, 207, 268, 268, 397, 409, 420, 425, 530, 535, 569, 574, 593, 627, 793, 829, 1036, 1066, 1101, 1102, 1320, 1363], "ζ = 1/4*": [-27, 13, 28, 39, 43, 85, 101, 109, 115, 128, 132, 161, 213, 255, 275, 397, 410, 422, 424, 530, 535, 569, 575, 594, 626, 797, 823, 1038, 1059, 1099, 1108, 1324, 1362], "ζ = 1/2": [-23, 28, 40, 45, 67, 71, 97, 117, 118, 121, 133, 153, 220, 247, 274, 399, 410, 423, 423, 530, 535, 568, 577, 600, 621, 807, 811, 1042, 1051, 1100, 1112, 1327, 1362]}, "(0, 0, ζ)": {"ζ = 0": [0, 0, 0, 38, 44, 87, 88, 98, 118, 126, 133, 168, 206, 268, 272, 397, 409, 418, 425, 535, 538, 569, 574, 593, 616, 829, 844, 1066, 1067, 1100, 1101, 1311, 1320], "ζ = 1/4*": [8, 13, 25, 35, 51, 75, 88, 107, 117, 124, 135, 156, 214, 262, 278, 398, 408, 418, 425, 536, 538, 568, 574, 593, 616, 828, 845, 1063, 1073, 1099, 1101, 1311, 1320], "ζ = 1/2": [-16, 18, 40, 43, 53, 63, 90, 114, 117, 123, 139, 142, 219, 259, 282, 398, 407, 417, 426, 537, 538, 568, 574, 593, 616, 827, 846, 1063, 1077, 1100, 1100, 1311, 1320]}}, "density_of_states": {"bin_width_cm-1": 100, "percent_of_modes": [16, 17, 8, 2, 10, 13, 5, 1, 5, 0, 6, 6, 0, 6], "percent_imaginary": 3.7}, "mean_frequency_cm-1": null, "zero_point_energy_meV_per_atom": null, "vibrational_entropy_J_per_K_mol_atoms": null, "isochoric_heat_capacity_J_per_K_mol_atoms": null}, "structure": {"cell": {"a": 4.863, "b": 5.053, "c": 6.986, "alpha": 91.05, "beta": 96.29, "gamma": 114}, "sites": [["Au", "1a", 0, 0, 0], ["S", "2i", 0.3306, 0.6906, 0.7497], ["O", "2i", 0.0537, 0.6778, 0.8229], ["O", "2i", 0.3677, 0.4255, 0.7577], ["O", "2i", 0.4033, 0.0407, 0.1828], ["F", "2i", 0.2728, 0.7379, 0.5319]], "relaxed_in": "r²SCAN+rVV10", "starting_structure": "a calculated one from the Alexandria database"}, "ground_state": {"method": "r²SCAN+rVV10", "program": "our DFT code", "energy_above_hull_meV_per_atom": 34, "magnetic_order": "antiferromagnetic"}, "notes_on_the_results": {"notes": ["There are imaginary modes at 5 of the 8 wavevectors that were calculated. The lowest calculated mode is 38i cm⁻¹ at q = (0, 1/2, 1/2). It has 53% of its kinetic energy on O and 46% on F. F moves furthest. So the crystal would distort at 0 K, unless zero-point motion prevents it. Heat can make such a structure stable, which harmonic phonons can't show. The interpolation between the waves goes down to 62i cm⁻¹, which may be its own error.", "The sums over the modes don't count as values, since they need every mode to be real. With every imaginary mode, which is 3.7% of all, taken as a real one of the same size, the sums over the zone give a mean frequency of 469 cm⁻¹, a zero-point energy of 87.3 meV per atom, and at 298 K an entropy of 23.5 and a heat capacity of 16.6 J/(K·mol of atoms). The lowest gap in the spectrum runs from 282 to 396 cm⁻¹.", "The forces are those of its calculated antiferromagnetic order at 0 K.", "The remaining notes are on the crystal's structure and ground state.", "The crystal's relaxation began in space group P-3 with 11 atoms in the primitive cell, and didn't keep that symmetry.", "Against the structure on which the magnetic orders were first compared, the lowest one's relaxation strains the crystal by up to 9.7% and shifts atoms by up to 0.58 Å."]}, "run_times": {"this_property": ["Our DFT code, r²SCAN+rVV10 single point, 163 runs (spin-polarised): from 12 s (22 atoms, 96 k-points) to 49 s (44 atoms, 48 k-points) on 16 vCPUs, summing to 76 min.", "Our DFT code, PBEsol+U single point, 4 runs (22 atoms, spin-polarised): from 10 s (16 k-points, light settings) to 14 s (36 k-points) on 4 vCPUs (AMD EPYC), summing to 49 s.", "Our DFT code, PBEsol+U search for the lowest filling of the orbitals, 2 runs (22 atoms, 12 k-points, spin-polarised, light settings): 8 to 12 s each on 4 vCPUs (AMD EPYC).", "Our DFT code, PBEsol+U relaxation, 3 runs (22 atoms, spin-polarised): from 11 s (36 k-points, 2 steps) to 39 s (36 k-points, 19 steps) on 16 vCPUs (AMD EPYC), summing to 77 s.", "Our DFT code, PBEsol+U single point with band energies, 2 runs (22 atoms, 112 k-points, spin-polarised): 24 s (bands at 52 k-points) and 31 s (bands at 113 k-points) on 16 vCPUs (AMD EPYC).", "Our DFT code, PBEsol+U DFPT permittivity and Born charges with their ground state (22 atoms, 60 k-points, further k-points of its own for the field's response, spin-polarised): 92 s on 16 vCPUs (AMD EPYC).", "phonopy, phonon spectrum and thermal properties from given force constants (11 atoms): 5 s on 4 vCPUs (AMD EPYC).", "phonopy, phonon density of states from given force constants (11 atoms): 4 s on 4 vCPUs (AMD EPYC).", "phonopy, phonon dispersion from given force constants (11 atoms): 2 s on 4 vCPUs (AMD EPYC).", "Together these used 21 vCPU-hours."]}}